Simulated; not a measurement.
{"fragment": "SiClF", "formula": "SiClF", "face": "NiSi₂(111)", "about": "Part of a network of reactions for the thermal atomic layer deposition of NiSi2 on itself. The slab was cut from the crystal at rev-vdW-DF2's lattice (a = 5.437 Å), and is 10.9 Å thick, with its lowest 50% of atoms held and Si outermost. In rev-vdW-DF2 it had the lowest surface energy of 18 endings of 9 low-index faces that aren't polar, each in its smallest cell, at chemical potentials midway between those of the film's equilibria with its two neighbouring solids. In rev-vdW-DF2's tests of this slab with Cl, CO and an adatom, a finer k-mesh than the energies' moved an energy of adsorption by up to 0.02 eV (2.5%), a wider cell (where the site was the same) by 0.009 eV (1.1%), and more held layers by 0.01 eV (1.2%), where the percentages are of those energies' mean size.", "method": "Plane-wave PAW DFT. rev-vdW-DF2 made the structures and vibrations, from starts that learned potentials proposed, and r²SCAN+rVV10, optB88-vdW and RPBE are single points on those structures. optB88-vdW is close kin to rev-vdW-DF2, so their agreement shows little, and RPBE has no dispersion, so it binds large fragments too weakly. A star marks what is adsorbed. Each fragment is alone in its cell on a clean face, where a film that grows is crowded and rough. Energies are electronic, with no zero-point energy unless they say so. The slab is Ni36Si72, with its lowest 54 atoms held, in a cell of 1.15 nm² by 27.5 Å, with a dipole correction. Its k-mesh is 2×2 shifted for structures and 3×3 shifted for energies, which are extrapolated from a Gaussian smearing of 0.2 eV. Each energy had a search for lower electronic states. rev-vdW-DF2's also tested for a magnet, and the other methods have spin only where it found one. Free molecules and solids were relaxed in rev-vdW-DF2 too, in cells and meshes of their own, and each method has one cutoff for them and the slab. Atoms count as bonded within 1.22 times the sum of their covalent radii plus 0.1 Å, and hollows of different stacking aren't told apart. Wavenumbers are with the slab held still, so by the reduced mass the stretch of a bond to one of its atoms is too low, by up to about half where that atom is much the lighter.", "search": "The learned potential PET-MAD relaxed 112 starts, which were made by docking it at random sites. It then tried 64 changes to the lowest. Another learned potential relaxed 144 more starts. DFT relaxed 4 of the proposed structures.", "known_errors": ["Against 9 binding energies of H, O and small molecules on Ru, Rh and Ir, derived from measurements, the mean absolute error was 0.33 eV (29% of the mean size) in rev-vdW-DF2, 0.49 (43%) in r²SCAN+rVV10, 0.33 (29%) in optB88-vdW and 0.29 (25%) in RPBE. In rev-vdW-DF2, all of them were too strong. RPBE's error is mostly that of NH₃ and two alkanes, which it binds too weakly or not at all. In rev-vdW-DF2, 7 differences between them of over 0.2 eV (0.61 on average) were 25% off, and 100% had the right sign. So rev-vdW-DF2 missed our pass mark (0.2 eV and 25%, with differences under 50% off and 85% right in sign). Trends between faces are barely tested. No measured case had a halogen, a precursor or a large ligand, or was on Mo or a compound.", "A random 75 early fragments were searched again, about three times as hard and from another seed. In rev-vdW-DF2 that found a state over 0.1 eV lower (3% of a mean formation energy) in 6 of them, by at most 0.8 eV. The larger ones among them had had about 50 to 65 starts on PET-MAD, where later ones have 112."], "first_starts_that_became_something_else_on_PET-MAD": {"SiCl* + F*": 14, "SiF* + Cl*": 2, "Cl* + F* + Si*": 1}, "formation_energy_eV": {"reaction": "HF(g) + SiH4(g) + HCl(g) → SiClF* + 3 H2(g)", "rev-vdW-DF2": -2.23, "r²SCAN+rVV10": -2.27, "optB88-vdW": -2.32, "RPBE": -1.61, "range": "0.71 eV, 34% of their mean size (0.09 eV without RPBE)", "signs": "agree"}, "in_rev-vdW-DF2": {"bonded": "Si to 2 Si", "bonds_to_the_slab_Å": {"Si2–Si(s)": [2.43, 2.43]}, "own_bonds_Å": {"F1–Si2": 1.62, "Si2–Cl3": 2.08}, "bader_charge_e": -0.11, "bader_charges_e": {"F1": -0.86, "Si2": 1.49, "Cl3": -0.74}, "work_function_eV": {"clean": 4.74, "with_it": 5.16}, "largest_move_of_a_slab_atom_Å": 0.22, "wavenumbers_cm-1": "46 63 107 124 135 262 292 504 799", "poses_and_their_eV_above_it_on_the_structures_mesh": [["Si to 2 Si", 0.0], ["Si to 2 Si", 0.02]], "structure_Å": "F1 0.00 0.00 2.76; Si2 1.10 -0.63 1.76; Cl3 2.52 -1.46 3.04; Si(s) 0.24 -2.20 0.11; Si(s) 2.03 0.90 0.11"}, "run_times": ["a search for a fragment's poses with the learned potential PET-MAD (111 atoms): 711 s on 16 vCPUs (Intel Xeon).", "relaxations with a learned potential, and not DFT (111 atoms): 14 s on one shared H100.", "rev-vdW-DF2 relaxation of a slab, 5 runs (108 to 111 atoms): 33 to 129 s each on 16 vCPUs (AMD EPYC).", "rev-vdW-DF2 single point on a slab, with a search for lower electronic states, 3 runs (108 to 111 atoms): 26 to 380 s each on 16 vCPUs (AMD EPYC).", "r²SCAN+rVV10 single point on a slab, with a search for lower electronic states, 2 runs (108 to 111 atoms): 128 to 438 s each on 16 vCPUs (AMD EPYC, Intel Xeon).", "optB88-vdW single point on a slab, with a search for lower electronic states, 2 runs (108 to 111 atoms): 41 to 47 s each on 16 vCPUs (AMD EPYC).", "RPBE single point on a slab, with a search for lower electronic states, 2 runs (108 to 111 atoms): 45 to 46 s each on 16 vCPUs (AMD EPYC).", "rev-vdW-DF2 force constants of an adsorbate by finite differences in the DFT code (111 atoms): 605 s on 16 vCPUs (AMD EPYC)."]}